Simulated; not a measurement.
{"formula": "CuGaAlO4", "space_group": "P4_122", "property": "lattice thermal conductivity", "of": {"temperature_K": 300}, "method": {"name": "the phonons' Boltzmann equation with three-phonon, four-phonon and isotope scattering but none by spins, and wave-like tunnelling between branches, on forces from r²SCAN", "program": "The DFT code, phono3py 4.13 and FourPhonon 1.3, with our own scripts for the force constants", "known_error": "In our test of r²SCAN near 300 K on 44 crystals that are bonded in three dimensions, it lay typically 13% above single crystals' measured values and 50% above polycrystals', and one in ten was off by a factor of 2. None of those was a metal or a magnet, or held hydrogen."}, "notes": ["The conductivity is a mean over directions, for the perfect lattice as it is at 0 K, whether or not that survives to this temperature.", "The force constants were fitted to the forces in 26 randomly displaced supercells, with Born charges found by perturbation theory with PBEsol+U, on the crystal as relaxed in that, with a U of 7 eV on Cu.", "The forces are those of the antiferromagnetic state that was calculated, at 0 K. Heat that the spins carry is left out, and so is their scattering of phonons. That scattering would lower the lattice's part, above all where the spins are disordered. In our test at 300 K, MnF₂, MnO and MnTe, and NiO and Fe₂O₃ with a U, came out at 0.7 to 1.4 times their measured conductivities, but Cr₂O₃ at 3.4 times.", "The strongest bonds set the cubic forces' share, which says little of a loosely held atom.", "The carriers' medians are weighted by the heat that each mode carries, and that of the free path needn't be the product of the other two. These medians follow whichever modes still carry the heat, so more scattering can raise them.", "Branches are counted from the lowest at each wavevector.", "The phonons' mesh has 245 wavevectors, and a listed mode's share of the heat is that of all its equivalent wavevectors together. The modes nearest Γ also stand for the longer waves that the mesh misses, so their shares, and those of the lowest frequencies, depend on the mesh.", "Tunnelling between branches is in the conductivity, and is left out of the shares of the heat and of the medians.", "The crystal is taken as perfectly ordered, and any mixing of its elements on one kind of site, as in a solid solution, would usually lower the conductivity, and greatly if their masses differ widely.", "An element's sites are numbered in the order in which the structure lists them.", "The heat capacity and the diffusivity too are the vibrations' alone.", "Wavevectors q are in the reciprocal axes of the conventional cell.", "The remaining notes are on the crystal's structure and ground state.", "r²SCAN can choose the wrong magnetic order, or give one to a crystal that really has none."], "caution": "The crystal's structure or ground state is in some doubt; see the notes after the results.", "values": {"conductivity_W_per_m_K": 15, "conductivity_by_axis_W_per_m_K": {"a": 16, "b": 16, "c": 13}, "isotopically_pure_conductivity_W_per_m_K": 15, "conductivity_in_100_nm_grains_W_per_m_K": 7.1, "conductivity_by_axis_within_one_100_nm_grain_W_per_m_K": {"a": 7.7, "b": 7.7, "c": 5.8}, "frequency_below_which_heat_is_carried_in_100_nm_grains_cm-1": {"50%": 97, "90%": 197}, "percent_of_heat_by_the_lowest_three_branches_in_100_nm_grains": 71, "lattice_thermal_diffusivity_mm2_per_s": 5.0, "isochoric_heat_capacity_MJ_per_m3_K": 3.08, "heat_carriers": {"median_free_path_nm": 120, "median_speed_km_per_s": 4.3, "median_lifetime_ps": 24, "percent_of_heat_capacity_that_carries_half_the_heat": 0.36}, "frequency_below_which_heat_is_carried_cm-1": {"50%": 71, "90%": 131}, "percent_of_heat_by_frequency_cm-1": {"0 to 40": 19, "40 to 60": 10, "60 to 80": 26, "80 to 100": 20, "100 to 120": 12, "120 to 140": 6, "140 to 160": 2, "160 to 180": 1, "180 to 200": 1, "over 200": 4}, "percent_of_heat_by_branch": {"1": 21, "2": 41, "3": 24, "4": 3, "5": 3, "6": 0, "7 to 84": 8}, "modes_that_carry_the_most_heat": [{"branch": 2, "at": "q = (1/7, 0, 0)", "equivalent_wavevectors": 4, "frequency_cm-1": 38, "speed_km_per_s": 4.4, "lifetime_ps": 140, "percent_of_heat": 8.9}, {"branch": 3, "at": "q = (1/7, 0, 0)", "equivalent_wavevectors": 4, "frequency_cm-1": 70, "speed_km_per_s": 8.1, "lifetime_ps": 40, "percent_of_heat": 8.4}, {"branch": 3, "at": "q = (1/7, 0, 1/5)", "equivalent_wavevectors": 8, "frequency_cm-1": 91, "speed_km_per_s": 7.6, "lifetime_ps": 22, "percent_of_heat": 6.6}, {"branch": 2, "at": "q = (1/7, 1/7, 1/5)", "equivalent_wavevectors": 8, "frequency_cm-1": 69, "speed_km_per_s": 4.6, "lifetime_ps": 51, "percent_of_heat": 5.1}, {"branch": 2, "at": "q = (0, 0, 1/5)", "equivalent_wavevectors": 2, "frequency_cm-1": 36, "speed_km_per_s": 4.3, "lifetime_ps": 180, "percent_of_heat": 4.9}, {"branch": 2, "at": "q = (1/7, 1/7, 0)", "equivalent_wavevectors": 4, "frequency_cm-1": 60, "speed_km_per_s": 4.8, "lifetime_ps": 71, "percent_of_heat": 4.4}, {"branch": 1, "at": "q = (0, 0, 1/5)", "equivalent_wavevectors": 2, "frequency_cm-1": 34, "speed_km_per_s": 4.5, "lifetime_ps": 140, "percent_of_heat": 4.1}, {"branch": 1, "at": "q = (1/7, 1/7, 0)", "equivalent_wavevectors": 4, "frequency_cm-1": 53, "speed_km_per_s": 4.3, "lifetime_ps": 71, "percent_of_heat": 3.5}], "heat_capacity_weighted_anharmonic_linewidth_percent_of_frequency": 1.6, "cubic_forces_at_classical_thermal_displacements_percent_of_harmonic": 15, "four_phonon_percent_of_heat_carrying_phonons_scattering": 4, "tunnelling_percent_of_conductivity": 4}, "structure": {"cell": {"a": 5.679, "c": 8.469}, "sites": [["Cu", "4a", 0, 0.2426, 0], ["Ga", "4c", 0.256, 0.256, 0.375], ["Al", "4b", 0.5, 0.2455, 0], ["O", "8d", 0.0217, 0.2653, 0.7357], ["O", "8d", 0.2646, 0.4823, 0.985]], "relaxed_in": "r²SCAN", "starting_structure": "a calculated one from the Open Quantum Materials Database"}, "ground_state": {"method": "r²SCAN", "program": "dft", "energy_above_hull_meV_per_atom": 30, "magnetic_order": "antiferromagnetic"}, "notes_on_the_results": {"notes": ["The conductivity would be 4% higher without four-phonon scattering, and unchanged in the relaxation-time approximation.", "Our own correction for the longest sound waves, which phono3py's mesh samples poorly, gives 20% of the conductivity.", "The grains' walls are taken to scatter every phonon. The conductivity in grains includes 0.60 W/(m K) of tunnelling, which was calculated again with the walls' scattering added to the modes' widths. The values by axis within one grain include tunnelling.", "Tunnelling isn't calculated again for the mean values without four-phonon scattering and with one isotope of each element, but is held at 0.59 W/(m K).", "By the fitted force constants, the lowest optical mode at Γ is 129 cm⁻¹, moving the atoms mostly perpendicular to c, with 43% of its kinetic energy on Cu, 39% on Ga and 14% on O; and the lowest mode of the waves that double the cell, at Z, is 83 cm⁻¹, moving the atoms mostly perpendicular to c, with 33% of its kinetic energy on Ga, 31% on Cu, 26% on O (15% on O1 and 11% on O2) and 11% on Al. A mode can be low because its atoms are heavy, so these shares needn't show which atom is held most loosely.", "A separate calculation of its harmonic spectrum, by frozen waves, found no imaginary mode at its own wavevectors.", "The remaining notes are on the crystal's structure and ground state.", "Without a U, the gap in r²SCAN of a compound with moments on an open d shell can be several times too narrow."]}, "run_times": {"this_property": ["Drawing of randomly displaced supercells: 5 s on 4 vCPUs (AMD EPYC).", "r²SCAN single point, 30 runs (spin-polarised): from 38 s (224 atoms, 2 k-points) to 7.0 min (280 atoms, 2×2×2 k-mesh) on 16 vCPUs (AMD EPYC), summing to 72 min.", "PBEsol+U single point, 2 runs (56 atoms, 3×3×3 k-mesh, spin-polarised): 27 to 39 s each on 4 vCPUs (AMD EPYC).", "PBEsol+U single point (56 atoms, 5×5×5 k-mesh, spin-polarised): 33 s on 16 vCPUs (AMD EPYC).", "PBEsol+U search for the lowest filling of the orbitals (56 atoms, 4 k-points, spin-polarised, light settings): 2.5 min on 4 vCPUs (AMD EPYC).", "PBEsol+U relaxation (56 atoms, 3×3×3 k-mesh, spin-polarised, 6 steps): 26 s on 16 vCPUs (AMD EPYC).", "PBEsol+U single point with band energies, 2 runs (56 atoms, 5×5×5 k-mesh, spin-polarised): 87 s (bands at 43 k-points) and 94 s (bands at 52 k-points) on 16 vCPUs (AMD EPYC).", "PBEsol+U DFPT permittivity and Born charges with their ground state (56 atoms, 36 k-points, further k-points of its own for the field's response, spin-polarised): 1.9 min on 16 vCPUs (AMD EPYC).", "phono3py and FourPhonon, phonon Boltzmann transport with three-phonon scattering and randomly sampled four-phonon processes, after a fit of force constants to given forces (28 atoms, 245 three-phonon q-points): 4.8 min on 16 vCPUs (AMD EPYC).", "Together these used 22 vCPU-hours."]}}